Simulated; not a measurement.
{"formula": "CuMg7O8", "space_group": "P4/mmm", "property": "orbital make-up of the electronic states", "method": {"name": "r²SCAN, with Löwdin's projections of the states", "program": "our DFT code", "known_error": "In our tests on 61 crystals, our DFT code and VASP agreed within 0.05 eV on a centre and 1 point on a share nine times in ten, but another choice of orbitals often changes a share by 10 to 60% of itself, and typically moves a centre by 0.1 eV, or by 0.3 for an early metal's d and 0.7 for a metal's p."}, "notes": ["Our DFT code projects the states on free atoms' orbitals, made orthogonal by Löwdin's method, and our own script averages over energy, so counts and shares are approximate.", "A shell's centre is the mean energy of the middle 80% of its filled states, over all its element's atoms, and its marks are the means around their 10% and 90% points. Its count includes its share of the bonds, so a formally empty shell has one too.", "What a shell has below the lowest energy that is counted, as in the 2s bands of N, O and F, is left out, so its count can be short.", "Energies are from the Fermi level, and states are counted down to −12 eV. A shell may have gaps between its marks, so its centre is a mean and needn't be a level. Weight in a distant band can pull a mark far out, and the centre too.", "Densities of states are of both spins, and are converged to about 5%, except beside narrow peaks and in dips. Those at the Fermi level are averaged over about 0.1 eV, so beside a steep edge they take in its tail.", "The rest of the states lies in shells that aren't named, such as most elements' outer s, or in no orbital, as between the atoms. Most metals' empty p shells aren't projected on, so their neighbours' counts and shares take in part of that weight.", "The remaining notes are on the crystal's structure and ground state.", "Without a U, r²SCAN can turn an insulating oxide or halide with moments into a metal.", "r²SCAN can give a metal moments that are too large, or that the real one lacks, and can choose the wrong order."], "caution": "The crystal's structure or ground state is in some doubt; see the notes after the results.", "structure": {"cell": {"a": 4.211, "c": 8.381}, "sites": [["Cu", "1a", 0, 0, 0], ["Mg", "1b", 0, 0, 0.5], ["Mg", "1c", 0.5, 0.5, 0], ["Mg", "1d", 0.5, 0.5, 0.5], ["Mg", "4i", 0, 0.5, 0.248], ["O", "2e", 0, 0.5, 0.5], ["O", "2f", 0, 0.5, 0], ["O", "2g", 0, 0, 0.2507], ["O", "2h", 0.5, 0.5, 0.2492]], "relaxed_in": "r²SCAN", "starting_structure": "a calculated one, made by putting other elements into a structure from the Materials Project or the Crystallography Open Database and relaxing it with the learned potential PET-OMat"}, "values": {"filled_shells": {"Cu 3d": {"electrons_per_atom": 9.3, "centre_eV": -2.81, "lower_mark_eV": -5.3, "upper_mark_eV": -1.1}, "O 2p": {"electrons_per_atom": 5.5, "centre_eV": -4.08, "lower_mark_eV": -6.1, "upper_mark_eV": -2.5}}, "states_at_the_fermi_level_per_eV_per_atom": 0.067, "mean_states_per_eV_per_atom_in_ranges_from_the_fermi_level": {"−1.5 to 0 eV": 0.09, "−0.3 to 0 eV": 0.068, "0 to 0.3 eV": 0.079, "0 to 1.5 eV": 0.042}, "shares_at_the_fermi_level_percent": {"Cu 3d": 61, "O 2p": 35, "the rest": 4}, "states_at_the_fermi_level_per_eV_per_atom_of_its_element": {"Cu 3d": 0.65, "O 2p": 0.047}}, "ground_state": {"method": "r²SCAN", "program": "our DFT code", "energy_above_hull_meV_per_atom": 23, "magnetic_order": "ferromagnetic", "kind_of_order_is_decided_in_this_method": false}, "notes_on_the_results": {"notes": ["Within 1.5 eV of the Fermi level the density of states, per eV and atom and averaged over about 0.1 eV, is highest (0.14) at −1.10 eV. It stays above half of that from −1.38 to −0.53 eV. Within 1.5 eV of the Fermi level it is lowest (0.000) at the upper end of that range.", "The remaining notes are on the crystal's structure and ground state.", "The magnetic order is undecided, since the lowest states are too close to rank with confidence.", "The Cu ions lie on a symmetry axis and, by a rough count from the net moment, may have their d level partly filled, and no run started from a Jahn–Teller distortion that alternates from ion to ion. So r²SCAN could have missed a gap that needs such a distortion, or an order of the orbitals or charges.", "The ground state's Fermi level lies about 1.2 eV below a gap of about 1.9 eV, with 1 hole between them for every 16 atoms."]}, "run_times": {"this_property": ["Our DFT code, r²SCAN single point with density of states, 2 runs (16 atoms, 2,048-point k-mesh for the density of states, spin-polarised): 23 s (405 k-points) and 67 s (1,183 k-points) on 16 vCPUs (AMD EPYC)."]}}